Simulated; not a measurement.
{"material": "RuAl(110) on NbC(110) (rock salt structure)", "family": "metal films on conducting carbides and nitrides", "design": {"metal": "RuAl(110)", "substrate": "NbC(110)"}, "interface": "RuAl(110) on NbC(110) (rock salt structure)", "metal_structure": "caesium chloride", "model": "A clean film on a clean face, at 0 K. It is strained to a common cell with at least six of its atoms to a layer, and never to a smaller one or a multiple of that, even where the two lattices match, so it usually meets the face at many different sites. The work of adhesion is the work to part them, or twice the metal's surface energy if that is less. The contact angle follows from it by the Young–Dupré equation.", "method": "r²SCAN+rVV10 with PAW at 450 eV, in the DFT code. The learned potential PET-MAD searched for the face's reconstruction and the film's placing, and DFT relaxed the lowest that it found, with the ceramic's lower half held and the film's outer layers rigid. There is no dipole correction. Each material's crystal and surface energy, and an insulator's band edges, were calculated once beforehand, and aren't among this design's timed runs.", "check_against_measurements": {"summary": "The work of adhesion was compared with published wetting, mostly read at second hand (Samsonov 1980, Xiao 1996, Nicholas 1998, Frage 2002, and others). Nearly all is of liquid drops, whose works were divided by 0.78, the median ratio of the liquids' measured tensions to the calculated surface energies. Only six pairs on these crystals were scored, too few for a verdict. Changes between Ag, Cu, Co and Ni on TiN were 0.89 J/m² off, against 1.68 for predicting none. The one change of substrate was 2.7 J/m² off, against a single doubtful angle for Co on ZrN, so the least change is supported only for a change of metal. On TiN and TiC, Ag, Cu, Co and Sn came out 0.5 to 1.2 J/m² too high. Pairs that reacted in the laboratory or were disputed were left out, though some are allowed here, such as Co on TiC. The angle was not scored, and the height is unchecked. Those six are all on the rock salt structure. Two that were found later, Cu on Mo₂C and Ag on Ti₂SnC, were missed by 0.1 and 0.2 J/m². The second was calculated to wet fully, so its value is just twice silver's surface energy. The other structures are unchecked, as are films of Sb, Bi and compounds.", "properties": {"work of adhesion": {"bar": "missed, with an error in a change of 1.30 J/m² where at most 0.45 was allowed, on 4 independent changes where 8 were needed", "least_change_taken_as_resolved": "1.5 J/m²"}}}, "warnings": ["The film is perfectly ordered, and none of its elements is let gather at a face. Its contact angle is only formal."], "work_of_adhesion_J_per_m2": 4.14, "work_to_part_J_per_m2": 4.14, "work_to_part_before_sides_relax_J_per_m2": 4.91, "work_to_part_by_PET_MAD_J_per_m2": 3.84, "given_back_as_sides_relax_J_per_m2": {"film": 0.46, "ceramic": 0.3}, "contact_angle_degrees": 58, "metal_surface_energy_J_per_m2": 2.7, "ceramic_surface_energy_mean_of_both_faces_J_per_m2": 3.48, "first_layer_above_highest_ceramic_atom_angstrom": 1.82, "first_layer_to_nearest_ceramic_atom": {"Al–Nb": {"least_angstrom": 2.71, "mean_angstrom": 2.85, "film_atoms": 7, "film_atoms_near_the_least": 7, "near_means_within_angstrom": 0.35}, "Al–C": {"least_angstrom": 2.1, "mean_angstrom": 2.6, "film_atoms": 7, "film_atoms_near_the_least": 5, "near_means_within_angstrom": 0.35}, "Ru–Nb": {"least_angstrom": 2.47, "mean_angstrom": 2.66, "film_atoms": 7, "film_atoms_near_the_least": 6, "near_means_within_angstrom": 0.35}, "Ru–C": {"least_angstrom": 2.03, "mean_angstrom": 2.34, "film_atoms": 7, "film_atoms_near_the_least": 5, "near_means_within_angstrom": 0.35}}, "in_the_top_angstrom_of_a_cell_of_the_bare_face": "1 C and 1 Nb", "area_angstrom2": 85.0, "film_principal_strains": [0.0393, -0.0681], "angle_as_laid_between_film_shortest_in_plane_bond_and_face_shortest_repeat_degrees": 32.2, "k_mesh": [3, 3, 1], "crystals": ["RuAl is indexed in Pm-3m, with a = 2.977 Å, as DFT relaxed it. It started from the Crystallography Open Database's entry 1527371, which PET-MAD relaxed first."], "structure_relaxed_by_PET_MAD": {"cell_angstrom": [[0.0, 8.951, 0.0], [-9.494, 0.0, 0.0], [0.0, 0.0, 27.417]], "elements": ["Nb", "Nb", "Nb", "Nb", "Nb", "Nb", "C", "C", "C", "C", "C", "C", "Nb", "Nb", "Nb", "Nb", "Nb", "Nb", "C", "C", "C", "C", "C", "C", "Nb", "Nb", "Nb", "Nb", "Nb", "Nb", "C", "C", "C", "C", "C", "C", "Nb", "Nb", "Nb", "Nb", "Nb", "Nb", "C", "C", "C", "C", "C", "C", "Nb", "Nb", "Nb", "Nb", "Nb", "Nb", "C", "C", "C", "C", "C", "C", "Nb", "Nb", "Nb", "Nb", "Nb", "Nb", "C", "C", "C", "C", "C", "C", "Al", "Al", "Al", "Al", "Al", "Al", "Al", "Ru", "Ru", "Ru", "Ru", "Ru", "Ru", "Ru", "Al", "Al", "Al", "Al", "Al", "Al", "Al", "Ru", "Ru", "Ru", "Ru", "Ru", "Ru", "Ru", "Al", "Al", "Al", "Al", "Al", "Al", "Al", "Ru", "Ru", "Ru", "Ru", "Ru", "Ru", "Ru", "Al", "Al", "Al", "Al", "Al", "Al", "Al", "Ru", "Ru", "Ru", "Ru", "Ru", "Ru", "Ru"], "positions_angstrom": [[-4.747, 2.238, 5.678], [-4.747, 6.713, 5.678], [-1.582, 2.238, 5.678], [-1.582, 6.713, 5.678], [-7.911, 2.238, 5.678], [-7.911, 6.713, 5.678], [-4.747, 0.0, 5.5], [-4.747, 4.476, 5.5], [-1.582, 0.0, 5.5], [-1.582, 4.476, 5.5], [-7.911, 0.0, 5.5], [-7.911, 4.476, 5.5], [-6.329, 0.0, 6.98], [-6.329, 4.476, 6.98], [-3.165, 0.0, 6.98], [-3.165, 4.476, 6.98], [-0.0, 0.0, 6.98], [-0.0, 4.476, 6.98], [-6.329, 2.238, 7.043], [-6.329, 6.713, 7.043], [-3.164, 2.238, 7.043], [-3.164, 6.713, 7.043], [-9.493, 2.238, 7.043], [-9.493, 6.713, 7.043], [-4.747, 2.238, 8.652], [-4.747, 6.713, 8.652], [-1.582, 2.238, 8.652], [-1.582, 6.713, 8.652], [-7.911, 2.238, 8.652], [-7.911, 6.713, 8.652], [-4.747, 0.0, 8.652], [-4.747, 4.475, 8.652], [-1.582, 0.0, 8.652], [-1.582, 4.475, 8.652], [-7.911, 0.0, 8.652], [-7.911, 4.475, 8.652], [-6.329, 0.001, 10.215], [-6.331, 4.477, 10.215], [-3.151, 0.0, 10.214], [-3.173, 4.469, 10.224], [0.008, 0.011, 10.223], [-0.014, 4.484, 10.213], [-6.33, 2.236, 10.258], [-6.331, 6.711, 10.246], [-3.127, 2.23, 10.26], [-3.195, 6.705, 10.241], [-0.037, 2.244, 10.259], [0.031, 6.721, 10.243], [-4.671, 2.236, 11.88], [-4.788, 6.696, 11.892], [-1.584, 2.238, 11.929], [-1.584, 6.715, 11.768], [-7.987, 2.239, 11.875], [-7.873, 6.733, 11.902], [-4.712, -0.013, 11.825], [-4.766, 4.457, 11.841], [-1.579, 0.001, 11.818], [-1.588, 4.473, 11.818], [-7.892, 0.015, 11.841], [-7.948, 4.486, 11.823], [-6.281, 0.095, 13.294], [-6.379, 4.374, 13.291], [-3.158, -0.13, 13.269], [-3.172, 4.5, 13.252], [-9.487, -0.017, 13.252], [-9.501, 4.604, 13.268], [-6.328, 2.237, 13.352], [-6.329, 6.711, 13.695], [-3.28, 2.215, 13.657], [-3.193, 6.654, 13.425], [0.109, 2.261, 13.664], [0.024, 6.772, 13.431], [-3.652, 12.413, 15.697], [-2.154, 8.687, 15.77], [-1.037, 13.709, 15.765], [-6.342, 11.197, 15.475], [-4.992, 7.4, 15.461], [-9.032, 9.987, 15.695], [-7.689, 14.998, 15.45], [-2.922, 15.178, 15.406], [-1.595, 11.196, 14.847], [-0.264, 7.226, 15.409], [-5.56, 13.858, 15.546], [-4.242, 9.894, 15.393], [-8.441, 12.504, 15.398], [-7.123, 8.545, 15.553], [-4.27, 14.445, 17.709], [-2.982, 10.538, 17.713], [-1.593, 15.674, 17.722], [-7.013, 13.122, 17.653], [-5.666, 9.279, 17.656], [-0.206, 11.861, 17.714], [-8.413, 7.953, 17.711], [-2.294, 13.071, 17.699], [-0.894, 9.328, 17.701], [-9.05, 14.38, 17.671], [-5.002, 11.833, 17.65], [-3.631, 8.018, 17.674], [-7.681, 10.566, 17.65], [-6.341, 15.676, 17.659], [-3.628, 12.475, 19.812], [-2.272, 8.639, 19.812], [-0.916, 13.754, 19.812], [-6.341, 11.197, 19.812], [-4.984, 7.361, 19.812], [-9.053, 9.918, 19.812], [-7.697, 15.033, 19.812], [-2.95, 15.033, 19.812], [-1.594, 11.197, 19.812], [-0.238, 7.361, 19.812], [-5.662, 13.754, 19.812], [-4.306, 9.918, 19.812], [-8.375, 12.475, 19.812], [-7.019, 8.639, 19.812], [-4.306, 14.393, 21.917], [-2.95, 10.557, 21.917], [-1.594, 15.672, 21.917], [-7.019, 13.115, 21.917], [-5.662, 9.279, 21.917], [-0.238, 11.836, 21.917], [-8.375, 8.0, 21.917], [-2.272, 13.115, 21.917], [-0.916, 9.279, 21.917], [-9.053, 14.393, 21.917], [-4.984, 11.836, 21.917], [-3.628, 8.0, 21.917], [-7.697, 10.557, 21.917], [-6.34, 15.672, 21.917]]}, "structure_relaxed_by_DFT": {"cell_angstrom": [[0.0, 8.951, 0.0], [-9.494, 0.0, 0.0], [0.0, 0.0, 27.417]], "elements": ["Nb", "Nb", "Nb", "Nb", "Nb", "Nb", "C", "C", "C", "C", "C", "C", "Nb", "Nb", "Nb", "Nb", "Nb", "Nb", "C", "C", "C", "C", "C", "C", "Nb", "Nb", "Nb", "Nb", "Nb", "Nb", "C", "C", "C", "C", "C", "C", "Nb", "Nb", "Nb", "Nb", "Nb", "Nb", "C", "C", "C", "C", "C", "C", "Nb", "Nb", "Nb", "Nb", "Nb", "Nb", "C", "C", "C", "C", "C", "C", "Nb", "Nb", "Nb", "Nb", "Nb", "Nb", "C", "C", "C", "C", "C", "C", "Al", "Al", "Al", "Al", "Al", "Al", "Al", "Ru", "Ru", "Ru", "Ru", "Ru", "Ru", "Ru", "Al", "Al", "Al", "Al", "Al", "Al", "Al", "Ru", "Ru", "Ru", "Ru", "Ru", "Ru", "Ru", "Al", "Al", "Al", "Al", "Al", "Al", "Al", "Ru", "Ru", "Ru", "Ru", "Ru", "Ru", "Ru", "Al", "Al", "Al", "Al", "Al", "Al", "Al", "Ru", "Ru", "Ru", "Ru", "Ru", "Ru", "Ru"], "positions_angstrom": [[-4.747, 2.238, 5.678], [-4.747, 6.713, 5.678], [-1.582, 2.238, 5.678], [-1.582, 6.713, 5.678], [-7.911, 2.238, 5.678], [-7.911, 6.713, 5.678], [-4.747, 0.0, 5.5], [-4.747, 4.476, 5.5], [-1.582, 0.0, 5.5], [-1.582, 4.476, 5.5], [-7.911, 0.0, 5.5], [-7.911, 4.476, 5.5], [-6.329, 0.0, 6.98], [-6.329, 4.476, 6.98], [-3.165, 0.0, 6.98], [-3.165, 4.476, 6.98], [-0.0, 0.0, 6.98], [-0.0, 4.476, 6.98], [-6.329, 2.238, 7.043], [-6.329, 6.713, 7.043], [-3.164, 2.238, 7.043], [-3.164, 6.713, 7.043], [-9.493, 2.238, 7.043], [-9.493, 6.713, 7.043], [-4.747, 2.238, 8.652], [-4.747, 6.713, 8.652], [-1.582, 2.238, 8.652], [-1.582, 6.713, 8.652], [-7.911, 2.238, 8.652], [-7.911, 6.713, 8.652], [-4.747, 0.0, 8.652], [-4.747, 4.475, 8.652], [-1.582, 0.0, 8.652], [-1.582, 4.475, 8.652], [-7.911, 0.0, 8.652], [-7.911, 4.475, 8.652], [-6.324, -0.001, 10.237], [-6.334, 4.478, 10.237], [-3.133, 0.006, 10.248], [-3.166, 4.47, 10.26], [0.002, 0.006, 10.26], [-0.032, 4.47, 10.248], [-6.329, 2.238, 10.252], [-6.329, 6.713, 10.232], [-3.135, 2.23, 10.246], [-3.178, 6.7, 10.228], [-0.03, 2.246, 10.246], [0.013, 6.727, 10.227], [-4.672, 2.238, 11.901], [-4.802, 6.689, 11.876], [-1.582, 2.239, 11.931], [-1.583, 6.714, 11.747], [-7.986, 2.24, 11.899], [-7.858, 6.74, 11.876], [-4.719, -0.011, 11.821], [-4.768, 4.455, 11.829], [-1.577, 0.013, 11.821], [-1.588, 4.464, 11.821], [-7.891, 0.022, 11.829], [-7.94, 4.489, 11.821], [-6.295, 0.095, 13.291], [-6.365, 4.382, 13.29], [-3.166, -0.162, 13.259], [-3.179, 4.481, 13.239], [-9.479, -0.002, 13.239], [-9.493, 4.639, 13.259], [-6.33, 2.239, 13.308], [-6.329, 6.713, 13.653], [-3.271, 2.213, 13.66], [-3.19, 6.653, 13.414], [0.106, 2.264, 13.664], [0.025, 6.776, 13.414], [-3.63, 12.389, 15.699], [-2.129, 8.686, 15.776], [-1.042, 13.698, 15.775], [-6.331, 11.193, 15.41], [-5.009, 7.386, 15.468], [-9.033, 9.998, 15.697], [-7.652, 15.001, 15.465], [-2.921, 15.183, 15.38], [-1.585, 11.193, 14.836], [-0.249, 7.201, 15.379], [-5.542, 13.814, 15.567], [-4.233, 9.866, 15.374], [-8.428, 12.52, 15.376], [-7.12, 8.573, 15.569], [-4.256, 14.444, 17.709], [-2.987, 10.523, 17.718], [-1.585, 15.668, 17.707], [-7.016, 13.119, 17.664], [-5.647, 9.268, 17.664], [-0.183, 11.863, 17.718], [-8.408, 7.942, 17.709], [-2.29, 13.057, 17.69], [-0.88, 9.33, 17.689], [-9.042, 14.384, 17.652], [-5.009, 11.82, 17.62], [-3.622, 8.003, 17.652], [-7.654, 10.566, 17.62], [-6.332, 15.669, 17.637], [-3.62, 12.472, 19.789], [-2.263, 8.636, 19.789], [-0.907, 13.751, 19.789], [-6.332, 11.194, 19.789], [-4.976, 7.358, 19.789], [-9.044, 9.915, 19.789], [-7.688, 15.029, 19.789], [-2.941, 15.03, 19.789], [-1.585, 11.194, 19.789], [-0.229, 7.358, 19.789], [-5.654, 13.751, 19.789], [-4.298, 9.915, 19.789], [-8.366, 12.472, 19.789], [-7.01, 8.636, 19.789], [-4.298, 14.39, 21.894], [-2.942, 10.554, 21.894], [-1.585, 15.669, 21.894], [-7.01, 13.111, 21.894], [-5.654, 9.275, 21.894], [-0.229, 11.833, 21.894], [-8.366, 7.997, 21.894], [-2.263, 13.112, 21.894], [-0.907, 9.276, 21.894], [-9.044, 14.39, 21.894], [-4.976, 11.833, 21.894], [-3.62, 7.997, 21.894], [-7.688, 10.554, 21.894], [-6.332, 15.669, 21.894]]}, "notes_on_the_results": {"warnings": ["The ceramic's top, from which the height is taken, is at its highest C, and 0.26 Å above the bare face's. Of the atoms in its outer 1 Å, 3 of 6 C have risen by 0.25 to 0.26 Å. The rest have kept their heights within 0.1 Å."]}, "run_times": ["search of a film's placings with PET-MAD (128 atoms): 71 s on 16 vCPUs (Intel Xeon).", "r²SCAN+rVV10 relaxation of a slab, 5 runs (56 to 128 atoms): 59 to 664 s each on 16 vCPUs (AMD EPYC, Intel Xeon)."]}